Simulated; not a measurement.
{"formula": "BiSe", "space_group": "P-3m1", "property": "phonon-limited electrical resistivity", "method": {"name": "An attempt at harmonic phonons and their coupling to the electrons by linear response in r²SCAN, without spin–orbit coupling", "program": "dft", "known_error": "In our tests, several metals that have been made had an imaginary phonon in PBEsol, and of the 48 that didn't, three had one in r²SCAN."}, "notes": ["The second relaxation and the linear response have no dispersion forces."], "caution": "The crystal's structure or ground state is in some doubt; see the notes after the results.", "values": {"resistivity_300K_microohm_cm": null}, "structure": {"cell": {"a": 4.211, "c": 23.486}, "sites": [["Bi", "2c", 0, 0, 0.1227], ["Bi", "2d", "1/3", "2/3", 0.2838], ["Bi", "2d", "1/3", "2/3", 0.5375], ["Se", "2c", 0, 0, 0.3495], ["Se", "2d", "1/3", "2/3", 0.0585], ["Se", "2d", "1/3", "2/3", 0.7958]], "relaxed_in": "r²SCAN+rVV10", "starting_structure": "a calculated one from the Materials Project"}, "ground_state": {"method": "r²SCAN+rVV10", "program": "dft", "energy_above_hull_meV_per_atom": 5, "magnetic_order": "none"}, "notes_on_the_results": {"notes": ["No value is given. Its phonons are real at the calculated wavevectors but come out imaginary between them, as they do in a crystal that is nearly unstable, or on a mesh that is too coarse. One such is 1.2i meV, at q = (0, 0, 0.5) in the reciprocal axes of the cell that is given, which may be a real instability or the interpolation's fault. There were 2 runs, in which the phonons' mesh, the k-points and the Fermi surface's mesh stood for supercells of the following widths. At 13, 38 and 101 Å, some phonons came out imaginary between the calculated wavevectors. At 17, 34 and 101 Å, the same happened. No larger mesh was tried, by our limits on a calculation's memory and time. For the linear response, the crystal was first relaxed again in r²SCAN, where its volume is 4.0% larger, its cell's proportions change by 3% and its atoms move by up to 0.10 Å. Spin–orbit coupling is left out, which may matter with Bi.", "The remaining notes are on the crystal's structure and ground state.", "Learned potentials relaxed some other structures of this formula and put them higher, and DFT didn't calculate them, so one may still be lower.", "The ground state's bands, in r²SCAN+rVV10, touch or overlap only slightly, and that functional can close a real gap."]}, "run_times": {"this_property": ["r²SCAN single point (12 atoms, 36 k-points): 10 s on 4 vCPUs (AMD EPYC).", "r²SCAN relaxation, 2 runs (12 atoms): 12 s (144 k-points, 6 steps) and 16 s (288 k-points, 5 steps) on 16 vCPUs (AMD EPYC).", "r²SCAN DFPT electron–phonon coupling with its ground state, Boltzmann resistivity and Eliashberg equations, stopped early after an imaginary phonon, 2 runs (12 atoms): 80 min (243 k-points, 9-point q-mesh) and 5.0 h (128 k-points, 16-point q-mesh) on 60 vCPUs.", "Together these used 382 vCPU-hours."]}}